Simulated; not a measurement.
{"formula": "Mg4HgS5", "space_group": "R3m", "property": "self-trapping of a carrier as a small polaron", "of": {"carrier": "electron"}, "method": {"name": "r²SCAN supercell at one k-point, searched from several distortions in PBEsol, with the carrier's self-interaction avoided by taking its energy from an orbital of the distorted, neutral cell and its forces from a run with a twentieth of it, and corrected for the cell's size", "program": "VASP 6.6.1, with our DFT code for the permittivities, and pydefect 0.10.1 for the correction", "known_error": "In 34 cases in oxides and halides, of which only three were free holes, it agreed with measurement on whether a carrier traps itself."}, "notes": ["A starting distortion around a single atom was calculated for Hg, and for no other element.", "Only a few of the crystal's bonds and sites were distorted, so a trap elsewhere isn't ruled out.", "The values leave out spin–orbit coupling.", "The remaining notes are on the crystal's structure and ground state.", "The gap in r²SCAN is typically 20 to 30% too narrow, by our tests."], "values": {"trapping_energy_eV": 0.0}, "structure": {"cell": {"a": 4.044, "c": 49.432}, "sites": [["Mg", "3a", 0, 0, 0], ["Mg", "3a", 0, 0, 0.1969], ["Mg", "3a", 0, 0, 0.3988], ["Mg", "3a", 0, 0, 0.7978], ["Hg", "3a", 0, 0, 0.597], ["S", "3a", 0, 0, 0.1472], ["S", "3a", 0, 0, 0.3492], ["S", "3a", 0, 0, 0.5454], ["S", "3a", 0, 0, 0.7482], ["S", "3a", 0, 0, 0.9505]], "relaxed_in": "r²SCAN", "starting_structure": "a calculated one from the Alexandria database"}, "ground_state": {"method": "r²SCAN", "program": "our DFT code", "energy_above_hull_meV_per_atom": 38, "magnetic_order": "none"}, "notes_on_the_results": {"notes": ["The supercell has 70 atoms, and its images lie 10.7 Å apart. In that cell, at one mean-value k-point, away from Γ, VASP relaxed two starting distortions with PBEsol, and then with r²SCAN the lowest that stayed localised and the likeliest that didn't. In r²SCAN, at that k-point, the undistorted cell's lowest empty orbital is 58% on S and 39% on Hg, counting only what lies within spheres about the atoms, which would miss much of it if it is s-like.", "No self-trapped electron was found. Held on a single Hg (one with 4 S neighbours), it costs 0.45 eV more than a free electron at the conduction-band bottom, and is on the verge of spreading out. So the trapping energy is given as 0. A large polaron, wider than the cell, isn't ruled out."]}, "run_times": {"this_property": ["Our DFT code, r²SCAN single point (10 atoms, 49 k-points): 8 s on 4 vCPUs (AMD EPYC).", "Our DFT code, r²SCAN DFPT Γ-point phonons, permittivity and Born charges with their ground state (10 atoms, 100 k-points, further k-points of its own for the field's response): 55 s on 16 vCPUs (AMD EPYC).", "pydefect, finite-size charge corrections, 4 runs: 2 to 4 s each on 4 vCPUs (AMD EPYC), summing to 11 s."]}}